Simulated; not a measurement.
{"formula": "CaAg2Bi2", "space_group": "Cmcm", "property": "plasma frequency and Fermi velocity", "method": {"name": "r²SCAN+rVV10", "program": "The DFT code and BoltzTraP2 26.3.1", "known_error": "In our tests on 28 metals, its plasma frequencies missed the measured ones by 13% in the median and were mostly too high, most of all in the magnets Fe and FeSn, at 1.7 and 2.6 times the measured."}, "notes": ["BoltzTraP2 interpolated the bands from 6900 irreducible k-points. The sums over the Fermi surface are at 300 K, without spin–orbit coupling. The plasma frequency is Drude's, unscreened. All electrons are taken to have one mean free path λ, which isn't calculated. Correlations that make electrons heavier are left out."], "structure": {"cell": {"a": 4.584, "b": 23.693, "c": 4.59}, "sites": [["Ca", "4c", 0, 0.1404, 0.25], ["Ag", "4c", 0, 0.5348, 0.25], ["Ag", "4c", 0, 0.9644, 0.25], ["Bi", "4c", 0, 0.3881, 0.25], ["Bi", "4c", 0, 0.7489, 0.25]], "relaxed_in": "r²SCAN+rVV10", "starting_structure": "a calculated one from the Alexandria database"}, "values": {"plasma_frequency_eV": 4.84, "rms_fermi_velocity_1e5_m_per_s": 6.97, "resistivity_times_mean_free_path_1e-16_ohm_m2": 16.3, "lowest_plasma_frequency_eV": 3.57, "highest_plasma_frequency_eV": 5.64, "resistivity_times_mean_free_path_along_best_axis_1e-16_ohm_m2": 12.6, "resistivity_times_mean_free_path_along_worst_axis_1e-16_ohm_m2": 24.0}, "ground_state": {"method": "r²SCAN+rVV10", "program": "dft", "energy_above_hull_meV_per_atom": 51, "magnetic_order": "none"}, "notes_on_the_results": {"notes": ["The plasma frequency is 5.64 eV along a, 5.07 along c and 3.57 along b, with a root mean square of 4.84. On their own k-mesh, these sums have 0.46 states per eV and atom at the Fermi level.", "The resistivity times λ is 12.6 × 10⁻¹⁶ Ω m² along a, 15.8 along c and 24.0 along b, with a harmonic mean of 16.3."]}, "run_times": {"this_property": ["r²SCAN+rVV10 single point with band energies, 18 runs (10 atoms, 243 k-points): from 11 s (bands at 385 k-points) to 46 s (bands at 1,150 k-points) on 16 vCPUs (AMD EPYC), summing to 8.9 min.", "BoltzTraP2, band interpolation and Boltzmann transport, 5 runs (10 atoms): from 6 s (5 bands, 68 irreducible k-points) to 48 s (6 bands, 2,590 irreducible k-points) on 4 vCPUs (AMD EPYC), summing to 81 s.", "BoltzTraP2, band interpolation and Boltzmann transport (10 atoms, 6 bands, 6,900 irreducible k-points): 3.8 min on 32 vCPUs (AMD EPYC).", "Together these used 4.5 vCPU-hours."]}}